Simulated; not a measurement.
{"property": "core-level binding energies and their shifts (XPS)", "surface": "Si(100)-(2×1), with one NH₂ and one H on each dimer, and every NH₂ on the same side of the row", "species": "Si2H6 (disilane), after a reaction on the surface. It is split into H5NSi (with NH2 from the slab, with no bond to the surface) and SiH3 (bonded to the surface's Si). Within the adsorbate 1 Si–Si bond opened. Within the slab 1 Si–N bond opened.", "structure_from": "r²SCAN+rVV10 in our DFT code relaxed it, after a search with a learned potential. That search was for the whole adsorbate and met this product on the way, so other products may lie lower, and the barrier to it wasn't calculated. In that functional it lies at -0.62 eV from the clean slab and the free adsorbate.", "series": ["Core levels of the products of the adsorption of Si2H6 on Si(100), changing how the surface is ended"], "slab": "The slab was cut from the bulk crystal, with 7 atomic layers and an H-capped back. The lowest 2 layers and their H are held. The top's arrangement is the lowest in DFT of several that annealing with the learned potential PET-MAD-S proposed. Here its cell has 58 Si, 34 H and 4 N in all, on 1.18 nm², which makes 0.85 of the added species per nm².", "definition": "A binding energy is the energy that takes one electron out of that atom's core shell, with the other electrons relaxed and the nuclei held, as in the main line of an X-ray photoelectron spectrum (XPS). It counts from the clean face's vacuum level, with the substrate's own lines held where they are on the clean face, as spectra are aligned in practice. A measured spectrum counts from the sample's Fermi level, and so lies several eV lower, so it's the distances between the lines here, the substrate's included, that compare with one. A shift is this line less the other, so that a positive one is a higher binding energy. Its initial-state part is the change in the depth of the shell's Kohn–Sham level without a hole, and its final-state part is the rest, which is negative where the hole is better screened. Satellites, multiplets and vibrations are left out.", "method": "Plane-wave PAW DFT in VASP 6.6.1, in r²SCAN, HSE06 and PBEsol, all on that one structure, with a cutoff of 450 eV, real-space projectors, Gaussian smearing of 0.05 eV, a shifted 2×2 mesh, and the Coulomb kernel cut off across the vacuum. The PAW files are Si_GW, H and N_GW. Each energy is the difference of two self-consistent total energies, with and without the hole (ΔSCF). The hole is spherical and has no spin, and the rest of the core is frozen. The runs have no spin. The electron leaves the slab. Our own classical correction turns the thin slab, with a hole in every cell, into a thick solid with one hole. It treats the hole as a charge in a layered dielectric (after Komsa and Pasquarello, Phys. Rev. Lett. 110, 095505, 2013), whose permittivity is the slab's own answer to a field in r²SCAN. With a hole the bands' fillings are held, with few or no empty bands, so VASP's warnings of too few bands and of their order are expected. The energy is minimised until a step gains under 3 meV, or for at most 16 steps (twice, if those still gain over 30), in PBEsol from the ground state's orbitals, and then in each other functional from the last one's. That aims at the state which grows out of the ground state, though where the hole pulls an empty level down, electrons can drift into it. HSE06 took one point of that mesh, plus r²SCAN's change from there to the whole mesh. Charges are Bader's, from critic2, and count the hole's own. They're only a rough guide to a shift, since a hole makes its atom's basin swell, and the border between two atoms of one element moves easily. So a species' gain of Bader electrons overstates what the hole draws from the slab, most of all where its atom is bonded to the surface. A bond here is a distance within about 0.4 Å of the sum of two covalent radii. For H that is 0.3 Å, so a line's fragment may be named without an H that bridges to the surface.", "scale": "The calculation gives only differences, so each functional is made to match one measured line of each element, which no shift depends on: Si 2p3/2 at 107.1 eV in SiH4 gas (our estimate from the 107.3 eV that Ozaki et al., 2016 give for Si 2p, which we take for the doublet's centre); N 1s at 405.52 eV in NH3 gas (as given by Jana and Herbert, 2023).", "known_errors": "Our lab check was on bare and ended faces of Si, Ge, diamond and SiC, small organic molecules on Si and Ge, and bare III–V faces. r²SCAN missed 31 measured shifts between two lines of one element in one sample by 0.12 eV on average, or 25% of their mean size (HSE06 by 0.12 eV and PBEsol by 0.14 eV), and by 0.6 at most, and had the right sign in 24 of the 25 of 0.2 eV or more. It missed 6 distances between lines of unlike elements by 0.17 eV on average, or 0.06% (HSE06 by 0.16 eV and PBEsol by 0.24 eV), and by 0.3 at most. In a change of those from one species or surface to another it missed by 0.23 eV, or 25% of the changes' mean size. That met our own marks. It had no case like this one, with such a species on this sort of substrate, so these values' errors may be larger. On the molecules by which we chose the PAW files, r²SCAN's shifts differed on average from those of all-electron PySCF, whose whole core relaxes, by 0.18 eV for Si (7%; 6 molecules; 0.11 eV in the final-state part alone) and 0.04 eV for N (1%; 8 molecules; 0.02 eV in the final-state part alone). In tests on a few insulators and semiconductors, a line moved by 0.03 eV on average and 0.16 at most with the holes twice as far apart, at the same coverage (21 holes, in PBEsol); by 0.03 eV on average and 0.10 at most with a thicker slab (9 holes, in PBEsol); by 0.01 eV on average and 0.08 at most with a finer k-mesh (15 holes, in PBEsol); by 0.03 eV on average and 0.13 at most with a cutoff of 600 eV and exact projectors (9 holes, in r²SCAN). No shift of a surface species from a free molecule was checked against measurements, and such a one also has the error of the face's vacuum level. The lines are for this coverage, and include the field of the species in the other cells. In three PBEsol tests outside metals, a quarter of the coverage moved a line by 0.14 to 0.37 eV, or 14 to 27% of the species' change to the vacuum level. A line also depends on its structure: bonds 0.02 Å shorter moved one molecule's Hf 4f by 0.22 eV.", "substrate": {"about": "Its own lines are of a hole on one atom near the clean slab's middle, which is only 6 Å under its outermost atoms, moved by their initial-state shifts to the mean of that element's atoms there.", "binding_energy_eV": {"Si 2p3/2": {"r²SCAN": 103.25, "HSE06": 103.36, "PBEsol": 103.39}}, "standard_deviation_of_those_atoms'_levels_in_r²SCAN_eV": {"Si": 0.16}, "electronic_permittivity_in_the_slab's_middle_in_r²SCAN": 11.4, "change_of_the_vacuum_level_from_the_clean_face's_in_r²SCAN_eV": 0.32}, "lines": [{"line": "Si 2p3/2", "atom": "Si1", "which_is": "Si in SiH3, bonded to 3 H, and to Si of the surface", "atoms_like_it_with_itself": 1, "bond_lengths_ang": {"H": [1.48, 1.49, 1.49], "surface Si": [2.34]}, "height_over_the_clean_face's_outermost_heavy_atom_ang": 0.4, "binding_energy_eV": {"r²SCAN": 104.24, "HSE06": 104.3, "PBEsol": 104.22}, "shifts": [{"from": "the substrate's own line", "eV": {"r²SCAN": 1.0, "HSE06": 0.94, "PBEsol": 0.83}, "initial-state_part_in_r²SCAN_eV": -0.09, "final-state_part_in_r²SCAN_eV": 1.09}, {"from": "free Si2H6's Si bonded to 3 H and Si", "eV": {"r²SCAN": -2.34, "HSE06": -2.3, "PBEsol": -2.4}, "initial-state_part_in_r²SCAN_eV": -0.34, "final-state_part_in_r²SCAN_eV": -2.0}], "in_r²SCAN": {"bader_charge_without_and_with_the_hole_e": [1.97, 0.85], "species'_gain_of_bader_electrons_with_the_hole": 0.88, "correction_for_the_hole's_images_already_included_eV": 2.81}}, {"line": "Si 2p3/2", "atom": "Si2", "which_is": "Si in SiH3, bonded to 3 H, and to N of the surface", "atoms_like_it_with_itself": 1, "bond_lengths_ang": {"H": [1.48, 1.48, 1.49], "surface N": [1.72]}, "height_over_the_clean_face's_outermost_heavy_atom_ang": 3.0, "binding_energy_eV": {"r²SCAN": 105.41, "HSE06": 105.44, "PBEsol": 105.32}, "shifts": [{"from": "the substrate's own line", "eV": {"r²SCAN": 2.16, "HSE06": 2.09, "PBEsol": 1.93}, "initial-state_part_in_r²SCAN_eV": -0.15, "final-state_part_in_r²SCAN_eV": 2.31}, {"from": "free Si2H6's Si bonded to 3 H and Si", "eV": {"r²SCAN": -1.17, "HSE06": -1.15, "PBEsol": -1.3}, "initial-state_part_in_r²SCAN_eV": -0.39, "final-state_part_in_r²SCAN_eV": -0.78}], "in_r²SCAN": {"bader_charge_without_and_with_the_hole_e": [2.74, 2.1], "species'_gain_of_bader_electrons_with_the_hole": 0.58, "correction_for_the_hole's_images_already_included_eV": 3.45}}, {"line": "Si 2p3/2", "atom": "Si3", "which_is": "surface Si bonded to 3 Si, and to Si of the species", "atoms_like_it_with_itself": 1, "bond_lengths_ang": {"Si": [2.36, 2.37, 2.41], "species Si": [2.34]}, "height_over_the_clean_face's_outermost_heavy_atom_ang": -1.7, "binding_energy_eV": {"r²SCAN": 103.4, "HSE06": 103.52, "PBEsol": 103.54}, "shifts": [{"from": "the substrate's own line", "eV": {"r²SCAN": 0.16, "HSE06": 0.16, "PBEsol": 0.15}, "initial-state_part_in_r²SCAN_eV": 0.03, "final-state_part_in_r²SCAN_eV": 0.13}], "in_r²SCAN": {"bader_charge_without_and_with_the_hole_e": [0.01, -1.5], "correction_for_the_hole's_images_already_included_eV": 2.54}}, {"line": "N 1s", "atom": "N4", "which_is": "surface N bonded to 2 H, and to Si of the species", "atoms_like_it_with_itself": 1, "bond_lengths_ang": {"H": [1.01, 1.02], "species Si": [1.72]}, "hydrogen_bonds": ["donated to N, 2.14 Å from the H"], "height_over_the_clean_face's_outermost_heavy_atom_ang": 1.3, "binding_energy_eV": {"r²SCAN": 402.39, "HSE06": 402.41, "PBEsol": 402.37}, "in_r²SCAN": {"bader_charge_without_and_with_the_hole_e": [-1.67, -1.46], "correction_for_the_hole's_images_already_included_eV": 3.14}}], "agreement_of_the_functionals": {"shifts_whose_sign_they_agree_on": 5, "shifts_whose_sign_they_disagree_on": 0, "their_mean_span": "0.13 eV, or 10% of the shifts' mean size"}, "clean_face's_top_atoms'_binding_energies_in_r²SCAN_eV": ["N bonded to 2 H and Si, 0.0 Å deep: 402.50", "Si bonded to N and 3 Si, 1.7 Å deep: 103.94", "Si bonded to H and 3 Si, 1.7 Å deep: 103.53", "Si bonded to 4 Si, 2.9 Å deep: 103.11"], "structure": {"about": "In Å, with z along the outward normal. The atoms with lines are numbered, and the rest of the species and the slab's nearest atoms follow.", "cell_ang": [[10.872, 0.0, 0.0], [0.0, 10.872, 0.0], [0.0, 0.0, 25.0]], "atoms": ["Si1 0.00 0.00 0.00", "Si2 2.86 -0.58 2.56", "Si3 0.88 -0.59 -2.08", "N4 3.09 -0.22 0.90", "H 1.74 0.26 3.07", "H 2.52 -2.02 2.69", "H 4.04 -0.32 3.45", "H -1.45 0.26 -0.23", "H 0.08 -1.13 0.97", "H 0.56 1.23 0.61", "H 3.76 -0.79 0.39", "H 3.20 0.75 0.61", "Si -0.90 -1.52 -3.32", "Si 1.82 1.20 -3.32", "H 2.13 2.79 -0.33", "Si 2.58 -2.30 -2.11", "H -1.96 -2.34 0.12", "H -2.48 2.80 -0.70", "H 2.96 -2.73 -0.73", "H 5.70 0.09 -0.71", "N 3.11 2.60 -0.47", "N -2.52 -2.84 -0.55", "Si 3.11 -0.08 -4.81", "Si 0.37 -2.81 -4.82"]}, "run_times": ["the ground state of a slab in VASP, in PBEsol and then r²SCAN, with its answer to a field (96 atoms): 471 s on 16 vCPUs (Intel Xeon).", "the ground state of a slab in VASP, in PBEsol and then r²SCAN and then HSE06 (96 atoms): 465 s on 16 vCPUs (AMD EPYC).", "a core hole of a slab in VASP, in PBEsol and then r²SCAN, 4 runs (96 atoms): 258 to 317 s each on 16 vCPUs (AMD EPYC, Intel Xeon).", "a core hole of a slab in VASP, in PBEsol and then r²SCAN and then HSE06, 4 runs (96 atoms): 308 to 445 s each on 16 vCPUs (AMD EPYC, Intel Xeon)."]}